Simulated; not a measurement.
{"formula": "CsCoF4", "space_group": "P-1", "property": "relaxed structure and formation energy", "method": {"name": "r²SCAN+U (U = 2.3 eV on Co)", "program": "dft", "known_error": "On oxides and halides with a U in our tests, it missed measured formation enthalpies by 0.03 eV per atom and volumes by 1% on average. Its competing phases and elements may have used any of our builds. Put on one zero, their energies agreed within 0.13 meV per atom in nine of ten, but about one magnetic run in fifty ended in another state."}, "notes": ["DFT took every step of the relaxation. No distortion of lower symmetry was looked for, except any that an order of spins or orbitals brings, so the crystal may be unstable against one.", "The hull is built from a list of measured and predicted phases of these elements, in the same method. Most of those were relaxed by a learned potential and then loosely by DFT, which in a few left the potential's cell as it was.", "The energies of the metals with a U, and of O₂, F₂ and Cl₂, each have a shift that is fitted to measured formation enthalpies.", "In our tests on fluorides of Cr and Co, the method favoured the metal's higher valence by about 0.2 eV per metal atom, which bears on the energy above the hull.", "A label such as F1 counts that element's sites, in the structure's order.", "The formation energy is relative to bcc Cs, Co's fitted energy and F₂'s fitted energy.", "Its gap is called direct or indirect in the zone of the magnetic cell, which is twice as large as the crystal's primitive cell and folds its bands.", "In our tests on five chlorides and bromides, the gap in r²SCAN with a U was up to 1.5 eV too narrow. We have tested no fluoride, whose gap may be several eV too narrow.", "r²SCAN+U can choose the wrong magnetic order, or give one to a crystal that really has none."], "caution": "Some of these results are doubtful; see the notes after them.", "values": {"formation_energy_eV_per_atom": -2.51, "energy_above_hull_meV_per_atom": 31, "band_gap_eV": 2.51, "gap_is_direct": true, "least_direct_gap_eV": 2.51, "density_g_per_cm3": 4.16, "volume_Å3_per_atom": 17.83, "magnetic_order": "antiferromagnetic", "kind_of_order_is_decided_in_this_method": true, "net_moment_μB_per_formula_unit": 0.0, "dimensions_of_bonding": 3, "is_polar": false, "nearest_neighbours_Å": {"Co–F": 1.8, "Cs–F": 3.04}, "neighbours": {"Cs": "10 F at 3.04 to 3.33 Å", "Co": "6 F at 1.80 to 2.04 Å [CoF₆ octahedron, uneven bonds, angles 77 to 99°]", "F1": "2 Co at 1.94 and 2.04 Å (99° apart) and 2 Cs at 3.09 and 3.12 Å", "F2": "1 Co at 1.80 Å and 3 Cs (1 at 3.11, 1 at 3.12 and 1 at 3.18 Å)", "F3": "2 Co at 1.94 and 2.01 Å (103° apart) and 2 Cs at 3.21 and 3.33 Å", "F4": "1 Co at 1.87 Å and 3 Cs (1 at 3.04, 1 at 3.15 and 1 at 3.24 Å)"}, "shortest_distances_of_other_pairs_Å": {"Co–Co": 3.03, "Cs–Co": 3.81}, "lowest_mixture_of_other_formulas": [{"formula": "Cs3Co2F9", "space_group": "Cmcm", "share_of_atoms": 0.583, "formation_energy_eV_per_atom": -2.609, "structure_is_by_analogy": true}, {"formula": "CsCo2F7", "space_group": "P-1", "share_of_atoms": 0.417, "formation_energy_eV_per_atom": -2.384, "structure_is_from": "our own calculations"}], "energy_above_that_mixture_meV_per_atom": 5}, "measured": ["Measured on CsCoF4 (I-4c2): volume 16.69 Å³/atom (diffraction).", "Measured on CsCoF4 (I-4c2): volume 16.57 Å³/atom (diffraction)."], "structure": {"cell": {"a": 5.06, "b": 6.771, "c": 7.302, "alpha": 112.76, "beta": 109.62, "gamma": 91.15}, "sites": [["Cs", "2i", 0.0578, 0.1739, 0.3415], ["Co", "2i", 0.3109, 0.604, 0.1256], ["F", "2i", 0.0531, 0.3081, 0.9774], ["F", "2i", 0.3059, 0.6163, 0.3749], ["F", "2i", 0.3386, 0.5343, 0.8498], ["F", "2i", 0.4832, 0.1151, 0.7541]], "relaxed_in": "r²SCAN+U (U = 2.3 eV on Co)", "before_relaxation": {"source": "a calculated one from the Alexandria database", "space_group": "P-1", "cell": {"a": 5.091, "b": 6.771, "c": 7.577, "alpha": 111.96, "beta": 109.16, "gamma": 91.84}, "sites": [["Cs", "2i", 0.0676, 0.1745, 0.3414], ["Co", "2i", 0.3136, 0.6041, 0.1229], ["F", "2i", 0.0486, 0.3069, 0.9782], ["F", "2i", 0.3034, 0.6143, 0.3644], ["F", "2i", 0.3457, 0.5438, 0.8572], ["F", "2i", 0.4774, 0.1138, 0.7511]]}}, "notes_on_the_results": {"notes": ["Through its 6 F, Co shares edges with 2 Co. That count leaves out Cs.", "Started from a learned potential's guess instead, DFT relaxes the crystal into another form, which isn't clearly lower.", "The crystal lies 31 meV per atom above another structure of this formula, one from the Materials Project in space group I4/mcm. That structure has a formation energy of −2.541 eV per atom and 17.0 Å³ per atom, and is listed with 60 atoms in its primitive cell. On its own mesh of k-points, that structure's gap is 2.6 eV in r²SCAN+U (a full calculation may find another magnetic order, and a gap that differs by about 1 eV).", "Occupations of the d shells' natural orbitals, out of 1 for each spin, with U = 2.3 eV on Co: Co, majority 1.00 × 3, 0.99 × 2 and minority 1.00, 0.31, 0.19, 0.14, 0.12.", "The electrons with a U may settle in several states, and this is the lowest that a search found in this cell."]}, "run_times": {"relaxation_and_ground_state": ["The learned potential PET-OMat, first guess at the structure, which DFT may not use (12 atoms): 10 s on 4 vCPUs (AMD EPYC).", "r²SCAN+U single point, 24 runs (12 atoms): from 9 s (36 k-points, light settings) to 63 s (48 k-points, spin-polarised) on 4 vCPUs (Intel Xeon), summing to 12 min.", "r²SCAN+U single point, 36 runs (spin-polarised): from 5 s (24 atoms, 18 k-points, light settings) to 99 s (24 atoms, 90 k-points) on 16 vCPUs, summing to 11 min.", "r²SCAN+U search for the lowest filling of the orbitals, 5 runs (spin-polarised, light settings): from 58 s (24 atoms, 8 k-points) to 6.7 min (12 atoms, 12 k-points) on 4 vCPUs (Intel Xeon), summing to 11 min.", "r²SCAN+U relaxation, 8 runs: from 15 s (12 atoms, 45 k-points, 7 steps) to 49 s (24 atoms, 24 k-points, spin-polarised, 8 steps) on 16 vCPUs (Intel Xeon), summing to 3.6 min.", "r²SCAN+U single point with band energies, 2 runs (24 atoms, 90 k-points, spin-polarised): 57 s (bands at 38 k-points) and 2.7 min (bands at 106 k-points) on 16 vCPUs (Intel Xeon).", "Together these used 6.3 vCPU-hours."]}}